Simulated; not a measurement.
{"formula": "BaSrTi2O6", "space_group": "I4mm", "property": "core-level shift in X-ray photoemission", "of": {"line": "O 1s", "reference": "IrO₂, in space group 136"}, "method": {"name": "r²SCAN without spin–orbit coupling, with a core electron taken out of one atom in a supercell of 80 atoms, and the valence electrons relaxed (ΔSCF). Our own script subtracts the reference crystal's result", "program": "VASP 6.6.1, with our DFT code and pydefect 0.10.1 for a charged supercell's images", "known_error": "In our tests on 16 lines of oxides with a gap, 11 shifts were 0.4 to 1.5 eV above the measured ones, by 1.1 on average, and the others, which were Ti's and those of the narrow-gap Bi₂O₂Se, were up to 0.8 below them."}, "notes": ["The hole leaves the supercell charged. The screening part includes a correction of +0.38 eV for its periodic images, with the electrons' permittivity of 5.2 to 5.7 that our DFT code gives in r²SCAN.", "Counted from the valence band's top, as the known error's measurements of such crystals are too, a shift tells as much of that top as of the atom's charge. Counted from the Fermi level, as most spectra are, the line would lie higher by up to that top's real distance from the conduction band. The top is r²SCAN's, whose error differs between kinds of state, so a small shift between two crystals with unlike tops may be the functional's.", "The sites of O are numbered as the structure lists them, and a value without a site is the mean over its atoms.", "A positive shift is a higher binding energy than the reference's. The initial-state part is from the level's depth in the ground state, and the screening part is positive where the hole is screened less well than in the reference. Satellites, vibrations and surfaces are left out.", "The level's depth is from the crystal's own cell, and the screening part from two runs of the supercell with the same settings, with the hole and without. There the hole's atom is a species of its own, and the others may have softer PAW files.", "The reference was calculated at its measured structure.", "The remaining notes are on the crystal's structure and ground state.", "The gap in r²SCAN is typically 20 to 30% too narrow, by our tests."], "values": {"binding_energy_from_the_valence_band_top_eV": 527.76, "binding_energy_shift_eV": -2.24, "initial_state_part_eV": -3.35, "screening_part_eV": 1.11, "binding_energy_from_the_valence_band_top_by_site_eV": {"O1": 527.87, "O2": 527.71}, "binding_energy_shift_by_site_eV": {"O1": -2.13, "O2": -2.29}, "initial_state_part_by_site_eV": {"O1": -3.25, "O2": -3.4}, "screening_part_by_site_eV": {"O1": 1.13, "O2": 1.11}, "counted_from": "the valence band's top", "reference_counted_from": "the Fermi level"}, "structure": {"cell": {"a": 5.574, "c": 8.021}, "sites": [["Ba", "2a", 0, 0, 0], ["Sr", "2a", 0, 0, 0.4944], ["Ti", "4b", 0, 0.5, 0.2428], ["O", "4b", 0, 0.5, 0.0125], ["O", "8c", 0.2489, 0.2489, 0.2593]], "relaxed_in": "r²SCAN", "starting_structure": "an ordered model of a disordered alloy, made by putting other elements into a structure from the Materials Project or the Crystallography Open Database and relaxing it with the learned potential PET-OMat"}, "ground_state": {"method": "r²SCAN", "program": "our DFT code", "energy_above_hull_meV_per_atom": 10, "magnetic_order": "none"}, "run_times": {"this_property": ["Our DFT code, r²SCAN DFPT permittivity and Born charges with their ground state (10 atoms, 144 k-points, further k-points of its own for the field's response): 14 s on 16 vCPUs (AMD EPYC).", "pydefect, image-charge correction: 2 s on 4 vCPUs (AMD EPYC).", "Its runs, timed or not, include those on its reference."]}}